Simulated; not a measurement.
{"series": "Core levels after adsorption of the carboxylic acids, RCOOH, on bare Ir(111)", "what_changes": "the group R", "about": "These values are gathered from the members' own records, and the series may have further members that aren't given here. A pair of members is compared in the methods that have both. The methods disagree on it if two put it in opposite orders, each by more than any stated margin, and it's otherwise too close to tell if one is within that margin. Signs are counted likewise. A percentage is null where the mean size is within the margin. Agreement between methods doesn't show that they're right.", "quantities": [{"quantity": "O 1s binding energy from the Fermi level, in eV", "methods_and_checks": ["Plane-wave PAW DFT in VASP 6.6.1, as the difference of total energies with and without a core hole, corrected on a surface for the hole's periodic images. Each functional takes the same structure, which r²SCAN+rVV10 in our DFT code relaxed, mostly from a learned potential's proposal. Each element's binding energies are tied to one measured line, so the functionals' agreement on their size shows little, and it's their changes between members that test them. The runs have a frozen core, and on our test molecules r²SCAN's 2p shifts of Al, Si, P and S were on average 6 to 7% larger than all-electron PySCF's, by up to 0.6 eV, and some metals' were off by as large a share or more. A small shift whose initial- and final-state parts nearly cancel can be off by a larger one. A member with unlike atoms of an element gives the sort that its note names. Unless the quantity names an element, that atom can be of another element from one member to the next, as the one that binds comes first. Outside metals each face has its own zero, its vacuum level, so a change of binding energy between faces includes that of their potentials, and spectra wouldn't show it as it stands. Members can differ in their site and coverage, and their own records have the known errors."], "members": [{"member": "HCOOH", "note": "1s of O in HCOOH, bonded to C, and to Ir of the surface", "r²SCAN": 532.25, "RPBE": 532.16, "PBEsol": 532.26}, {"member": "AcOH", "note": "1s of O in AcOH, bonded to C, and to Ir of the surface", "r²SCAN": 532.14, "RPBE": 532.06, "PBEsol": 532.16}, {"member": "EtCOOH", "note": "1s of O in EtCOOH, bonded to C, and to Ir of the surface; its sort is unchecked against measurements", "r²SCAN": 532.13, "RPBE": 532.05, "PBEsol": 532.14}, {"member": "CF3COOH", "note": "1s of O in CF3COOH, bonded to C, and to Ir of the surface; its sort is unchecked against measurements", "r²SCAN": 530.24, "RPBE": 530.32, "PBEsol": 530.47}], "agreement": {"margin": 0.1, "all methods": {"on_each_member's_sign": {"agree": 4, "disagree": 0}, "on_each_pair's_order": {"agree": 4, "disagree": 0, "too_close_to_tell": 2}}, "RPBE against r²SCAN": {"on_each_member's_sign": {"agree": 4, "disagree": 0}, "on_each_pair's_order": {"agree": 4, "disagree": 0, "too_close_to_tell": 2}, "mean_difference": -0.0425, "mean_absolute_difference_as_percent_of_the_mean_size": 0.0, "mean_absolute_difference_in_changes_between_members_as_percent_of_their_mean_size": 8.4}, "PBEsol against r²SCAN": {"on_each_member's_sign": {"agree": 4, "disagree": 0}, "on_each_pair's_order": {"agree": 4, "disagree": 0, "too_close_to_tell": 2}, "mean_difference": 0.0675, "mean_absolute_difference_as_percent_of_the_mean_size": 0.0, "mean_absolute_difference_in_changes_between_members_as_percent_of_their_mean_size": 11.1}}}, {"quantity": "shift of the named atom's line from the free molecule's, in eV", "methods_and_checks": ["Plane-wave PAW DFT in VASP 6.6.1, as the difference of total energies with and without a core hole, corrected on a surface for the hole's periodic images. Each functional takes the same structure, which r²SCAN+rVV10 in our DFT code relaxed, mostly from a learned potential's proposal. Each element's binding energies are tied to one measured line, so the functionals' agreement on their size shows little, and it's their changes between members that test them. The runs have a frozen core, and on our test molecules r²SCAN's 2p shifts of Al, Si, P and S were on average 6 to 7% larger than all-electron PySCF's, by up to 0.6 eV, and some metals' were off by as large a share or more. A small shift whose initial- and final-state parts nearly cancel can be off by a larger one. A member with unlike atoms of an element gives the sort that its note names. Unless the quantity names an element, that atom can be of another element from one member to the next, as the one that binds comes first. Outside metals each face has its own zero, its vacuum level, so a change of binding energy between faces includes that of their potentials, and spectra wouldn't show it as it stands. Members can differ in their site and coverage, and their own records have the known errors."], "members": [{"member": "HCOOH", "note": "1s of O in HCOOH, bonded to C, and to Ir of the surface; counted from free HCOOH's O bonded to C", "r²SCAN": -1.06, "RPBE": -1.28, "PBEsol": -1.06}, {"member": "AcOH", "note": "1s of O in AcOH, bonded to C, and to Ir of the surface; counted from free AcOH's O bonded to C", "r²SCAN": -0.48, "RPBE": -0.68, "PBEsol": -0.46}, {"member": "EtCOOH", "note": "1s of O in EtCOOH, bonded to C, and to Ir of the surface; counted from free EtCOOH's O bonded to C; its sort is unchecked against measurements", "r²SCAN": -0.36, "RPBE": -0.55, "PBEsol": -0.34}, {"member": "CF3COOH", "note": "1s of O in CF3COOH, bonded to C, and to Ir of the surface; counted from free CF3COOH's O bonded to C; its sort is unchecked against measurements", "RPBE": -3.61, "PBEsol": -3.36}]}, {"quantity": "C 1s binding energy from the Fermi level, in eV", "methods_and_checks": ["Plane-wave PAW DFT in VASP 6.6.1, as the difference of total energies with and without a core hole, corrected on a surface for the hole's periodic images. Each functional takes the same structure, which r²SCAN+rVV10 in our DFT code relaxed, mostly from a learned potential's proposal. Each element's binding energies are tied to one measured line, so the functionals' agreement on their size shows little, and it's their changes between members that test them. The runs have a frozen core, and on our test molecules r²SCAN's 2p shifts of Al, Si, P and S were on average 6 to 7% larger than all-electron PySCF's, by up to 0.6 eV, and some metals' were off by as large a share or more. A small shift whose initial- and final-state parts nearly cancel can be off by a larger one. A member with unlike atoms of an element gives the sort that its note names. Unless the quantity names an element, that atom can be of another element from one member to the next, as the one that binds comes first. Outside metals each face has its own zero, its vacuum level, so a change of binding energy between faces includes that of their potentials, and spectra wouldn't show it as it stands. Members can differ in their site and coverage, and their own records have the known errors."], "members": [{"member": "HCOOH", "note": "1s of C in HCOOH, bonded to H and 2 O", "r²SCAN": 287.54, "RPBE": 287.31, "PBEsol": 287.39}, {"member": "AcOH", "note": "1s of C in AcOH, bonded to 2 O and C", "r²SCAN": 287.72, "RPBE": 287.48, "PBEsol": 287.61}, {"member": "EtCOOH", "note": "1s of C in EtCOOH, bonded to 2 O and C; its sort is unchecked against measurements", "r²SCAN": 287.62, "RPBE": 287.39, "PBEsol": 287.5}, {"member": "CF3COOH", "note": "1s of C in CF3COOH, bonded to 2 O and C, and to Ir of the surface; its sort is unchecked against measurements", "r²SCAN": 286.43, "RPBE": 286.42, "PBEsol": 286.55}], "agreement": {"margin": 0.1, "all methods": {"on_each_member's_sign": {"agree": 4, "disagree": 0}, "on_each_pair's_order": {"agree": 4, "disagree": 0, "too_close_to_tell": 2}}, "RPBE against r²SCAN": {"on_each_member's_sign": {"agree": 4, "disagree": 0}, "on_each_pair's_order": {"agree": 4, "disagree": 0, "too_close_to_tell": 2}, "mean_difference": -0.178, "mean_absolute_difference_as_percent_of_the_mean_size": 0.1, "mean_absolute_difference_in_changes_between_members_as_percent_of_their_mean_size": 17.5}, "PBEsol against r²SCAN": {"on_each_member's_sign": {"agree": 4, "disagree": 0}, "on_each_pair's_order": {"agree": 4, "disagree": 0, "too_close_to_tell": 2}, "mean_difference": -0.065, "mean_absolute_difference_as_percent_of_the_mean_size": 0.0, "mean_absolute_difference_in_changes_between_members_as_percent_of_their_mean_size": 20.8}}}, {"quantity": "shift from the substrate's own line, of a surface atom that the species has changed, in eV", "methods_and_checks": ["Plane-wave PAW DFT in VASP 6.6.1, as the difference of total energies with and without a core hole, corrected on a surface for the hole's periodic images. Each functional takes the same structure, which r²SCAN+rVV10 in our DFT code relaxed, mostly from a learned potential's proposal. Each element's binding energies are tied to one measured line, so the functionals' agreement on their size shows little, and it's their changes between members that test them. The runs have a frozen core, and on our test molecules r²SCAN's 2p shifts of Al, Si, P and S were on average 6 to 7% larger than all-electron PySCF's, by up to 0.6 eV, and some metals' were off by as large a share or more. A small shift whose initial- and final-state parts nearly cancel can be off by a larger one. A member with unlike atoms of an element gives the sort that its note names. Unless the quantity names an element, that atom can be of another element from one member to the next, as the one that binds comes first. Outside metals each face has its own zero, its vacuum level, so a change of binding energy between faces includes that of their potentials, and spectra wouldn't show it as it stands. Members can differ in their site and coverage, and their own records have the known errors."], "members": [{"member": "HCOOH", "note": "4f7/2 of surface Ir bonded to 9 Ir, and to O of the species", "r²SCAN": -0.13, "RPBE": -0.14, "PBEsol": -0.12}, {"member": "AcOH", "note": "4f7/2 of surface Ir bonded to 9 Ir, and to O of the species", "r²SCAN": -0.11, "RPBE": -0.12, "PBEsol": -0.11}, {"member": "EtCOOH", "note": "4f7/2 of surface Ir bonded to 9 Ir, and to O of the species; its sort is unchecked against measurements", "r²SCAN": -0.09, "RPBE": -0.11, "PBEsol": -0.1}, {"member": "CF3COOH", "note": "4f7/2 of surface Ir bonded to 9 Ir, and to O of the species; its sort is unchecked against measurements", "r²SCAN": -0.16, "RPBE": -0.17, "PBEsol": -0.16}], "agreement": {"margin": 0.1, "all methods": {"on_each_member's_sign": {"agree": 3, "disagree": 0, "too_close_to_tell": 1}, "on_each_pair's_order": {"agree": 0, "disagree": 0, "too_close_to_tell": 6}}, "RPBE against r²SCAN": {"on_each_member's_sign": {"agree": 3, "disagree": 0, "too_close_to_tell": 1}, "on_each_pair's_order": {"agree": 0, "disagree": 0, "too_close_to_tell": 6}, "mean_difference": -0.0125, "mean_absolute_difference_as_percent_of_the_mean_size": 10.2, "mean_absolute_difference_in_changes_between_members_as_percent_of_their_mean_size": null}, "PBEsol against r²SCAN": {"on_each_member's_sign": {"agree": 3, "disagree": 0, "too_close_to_tell": 1}, "on_each_pair's_order": {"agree": 0, "disagree": 0, "too_close_to_tell": 6}, "mean_difference": 0.0, "mean_absolute_difference_as_percent_of_the_mean_size": 4.1, "mean_absolute_difference_in_changes_between_members_as_percent_of_their_mean_size": null}}}]}